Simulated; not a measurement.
{"formula": "LaRhAgSn2", "space_group": "P4/nmm", "property": "relaxed structure and formation energy", "method": {"name": "r²SCAN", "program": "dft", "known_error": "On alloys and other crystals with few anions or none in our tests, it missed measured formation enthalpies by 0.05 eV per atom and volumes by 1.5% on average. Its competing phases and elements may have used any of our builds. Put on one zero, their energies agreed within 0.13 meV per atom in nine of ten, but about one magnetic run in fifty ended in another state."}, "notes": ["A learned potential took the relaxation's first steps, and DFT finished it. No distortion of lower symmetry was looked for, except any that an order of spins or orbitals brings, so the crystal may be unstable against one.", "The values with spin–orbit coupling rest on a further run, with no atom moved. All the others leave it out.", "The hull is built from a list of measured and predicted phases of these elements, in the same method. Most of those were relaxed by a learned potential and then loosely by DFT, which in a few left the potential's cell as it was.", "In our tests the cohesive energies of 22 transition metals missed by 0.4 eV per atom on average, and a compound carries its elements' errors in proportion.", "The states at the Fermi level are averaged over about 0.1 eV.", "A label such as Sn1 counts that element's sites, in the structure's order.", "The formation energy is relative to double hcp La, fcc Rh, fcc Ag and grey Sn.", "Our list of phases has no other structure of this formula, so none was compared.", "r²SCAN puts grey tin, the reference for Sn, about 0.1 eV per atom too far below white tin, the metal (against the real difference in Mehl et al., arXiv:2010.07168). So a metal's formation energy can be about 0.1 eV too high for each Sn atom, as our fit to measured intermetallics also finds, with a wide scatter. That changes its energy above the hull only where elemental Sn is a competing phase."], "values": {"formation_energy_eV_per_atom": -0.682, "energy_above_hull_meV_per_atom": 0, "cohesive_energy_eV_per_atom": 4.43, "band_gap_eV": 0.0, "states_at_fermi_level_per_eV_per_atom": 0.46, "unenhanced_sommerfeld_coefficient_mJ_per_K2_per_mol_of_atoms": 1.08, "density_g_per_cm3": 8.41, "volume_Å3_per_atom": 23.18, "magnetic_order": "none", "formation_energy_with_spin_orbit_eV_per_atom": -0.681, "band_gap_with_spin_orbit_eV": 0.0, "states_at_fermi_level_with_spin_orbit_per_eV_per_atom": 0.46, "dimensions_of_bonding": 3, "is_polar": false, "nearest_neighbours_Å": {"Rh–Sn": 2.57, "Ag–Sn": 2.81, "La–Sn": 3.46}, "neighbours": {"La": "8 Sn (4 at 3.46 and 4 at 3.53 Å), 4 Rh at 3.53 Å and 4 Ag at 3.63 Å", "Rh": "5 Sn (1 at 2.57 and 4 at 2.64 Å) and 4 La at 3.53 Å", "Ag": "4 Sn at 2.81 Å, 4 Ag at 3.25 Å and 4 La at 3.63 Å", "Sn1": "4 Rh at 2.64 Å, 4 Sn at 3.25 Å and 4 La at 3.53 Å", "Sn2": "1 Rh at 2.57 Å, 4 Ag at 2.81 Å and 4 La at 3.46 Å"}, "lowest_mixture_of_other_formulas": [{"formula": "LaRhSn2", "space_group": "Cmcm", "share_of_atoms": 0.8, "formation_energy_eV_per_atom": -0.844, "structure_is_from": "the Materials Project"}, {"formula": "Ag", "share_of_atoms": 0.2}], "energy_above_that_mixture_meV_per_atom": -7}, "structure": {"origin_choice": 2, "cell": {"a": 4.594, "c": 10.981}, "sites": [["La", "2c", 0.25, 0.25, 0.2564], ["Rh", "2c", 0.25, 0.25, 0.6188], ["Ag", "2a", 0.75, 0.25, 0], ["Sn", "2b", 0.75, 0.25, 0.5], ["Sn", "2c", 0.25, 0.25, 0.8528]], "relaxed_in": "r²SCAN", "before_relaxation": {"source": "a guess, made by putting other elements into another crystal's structure, and relaxing or resizing it with learned potentials", "space_group": "P4/nmm", "origin_choice": 2, "cell": {"a": 4.605, "c": 10.913}, "sites": [["La", "2c", 0.25, 0.25, 0.2573], ["Rh", "2c", 0.25, 0.25, 0.6169], ["Ag", "2a", 0.75, 0.25, 0], ["Sn", "2b", 0.75, 0.25, 0.5], ["Sn", "2c", 0.25, 0.25, 0.8528]]}}, "notes_on_the_results": {"notes": ["The relaxed crystal is itself among the listed phases, one built by analogy with a form of LaRhPdSn₂.", "No lower state came from starting with parallel or opposed spins."]}, "run_times": {"relaxation_and_ground_state": ["The learned potential PET-MAD, first guess at the structure, which DFT may not use (10 atoms): 12 s on 4 vCPUs (Intel Xeon).", "r²SCAN single point, 9 runs: from 11 s (10 atoms, 128 k-points, light settings) to 34 s (20 atoms, 64 k-points, spin-polarised, light settings) on 4 vCPUs (AMD EPYC), summing to 3.0 min.", "r²SCAN single point, 2 runs (20 atoms, 64 k-points, spin-polarised, light settings): 16 to 23 s each on 16 vCPUs (AMD EPYC).", "r²SCAN relaxation (10 atoms, 192 k-points, 5 steps): 10 s on 16 vCPUs (AMD EPYC).", "r²SCAN single point with band energies (10 atoms, 196 k-points, bands at 111 k-points): 13 s on 16 vCPUs (AMD EPYC).", "r²SCAN single point with density of states (10 atoms, 147 k-points, 1,176-point k-mesh for the density of states): 8 s on 16 vCPUs (AMD EPYC).", "r²SCAN+SOC single point with density of states (10 atoms, 147 k-points, 1,176-point k-mesh for the density of states): 32 s on 16 vCPUs (AMD EPYC).", "Together these used 40 vCPU-minutes."]}}